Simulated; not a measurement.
{"formula": "YbRu2Si2", "space_group": "I4/mmm", "property": "orbital make-up of the electronic states", "method": {"name": "r²SCAN, with Löwdin's projections of the states", "program": "our DFT code", "known_error": "In our tests on 61 crystals, our DFT code and VASP agreed within 0.05 eV on a centre and 1 point on a share nine times in ten, but another choice of orbitals often changes a share by 10 to 60% of itself, and typically moves a centre by 0.1 eV, or by 0.3 for an early metal's d and 0.7 for a metal's p."}, "notes": ["Our DFT code projects the states on free atoms' orbitals, made orthogonal by Löwdin's method, and our own script averages over energy, so counts and shares are approximate.", "A shell's centre is the mean energy of the middle 80% of its filled states, over all its element's atoms, and its marks are the means around their 10% and 90% points. Its count includes its share of the bonds, so a formally empty shell has one too.", "Energies are from the Fermi level, and states are counted down to −12 eV, or −17 for Yb 5d and Si 3p. A shell may have gaps between its marks, so its centre is a mean and needn't be a level. Weight in a distant band can pull a mark far out, and the centre too.", "Densities of states are of both spins, and are converged to about 5%, except beside narrow peaks and in dips. Those at the Fermi level are averaged over about 0.1 eV, so beside a steep edge they take in its tail.", "The rest of the states lies in shells that aren't named, such as most elements' outer s, or in no orbital, as between the atoms. Most metals' empty p shells aren't projected on, so their neighbours' counts and shares take in part of that weight.", "The d shell of Yb is wide enough to take in part of the neighbours' states, so its weight in the filled states and at the Fermi level can be too high.", "These states are calculated without spin–orbit coupling, which would split Yb 4f.", "The remaining notes are on the crystal's structure and ground state.", "r²SCAN binds trivalent Yb too weakly, by about 0.6 eV for each Yb atom beyond its usual error, and divalent YbCl₂ by 0.4, in our tests against measurement. It also puts Yb's filled 4f levels too high, which narrows the gap of a compound of divalent Yb or closes it."], "caution": "The crystal's structure or ground state is in some doubt; see the notes after the results.", "values": {"filled_shells": {"Yb 5d": {"electrons_per_atom": 1.8, "centre_eV": -3.93, "lower_mark_eV": -9.0, "upper_mark_eV": -0.6}, "Yb 4f": {"electrons_per_atom": 13.6, "centre_eV": -0.72, "lower_mark_eV": -1.1, "upper_mark_eV": -0.3}, "Ru 4d": {"electrons_per_atom": 7.5, "centre_eV": -2.45, "lower_mark_eV": -5.0, "upper_mark_eV": -0.7}, "Si 3p": {"electrons_per_atom": 2.7, "centre_eV": -3.52, "lower_mark_eV": -5.8, "upper_mark_eV": -1.2}}, "states_at_the_fermi_level_per_eV_per_atom": 1.16, "mean_states_per_eV_per_atom_in_ranges_from_the_fermi_level": {"−1.5 to 0 eV": 2.55, "−0.3 to 0 eV": 1.03, "0 to 0.3 eV": 0.66, "0 to 1.5 eV": 0.38}, "shares_at_the_fermi_level_percent": {"Yb 4f": 61, "Ru 4d": 20, "Yb 5d": 8, "Si 3p": 7, "the rest": 4}, "states_at_the_fermi_level_per_eV_per_atom_of_its_element": {"Yb 5d": 0.48, "Yb 4f": 3.56, "Ru 4d": 0.57, "Si 3p": 0.2}}, "structure": {"cell": {"a": 4.167, "c": 9.524}, "sites": [["Yb", "2a", 0, 0, 0], ["Ru", "4d", 0, 0.5, 0.25], ["Si", "4e", 0, 0, 0.3664]], "relaxed_in": "r²SCAN", "starting_structure": "a calculated one from the Materials Project"}, "ground_state": {"method": "r²SCAN", "program": "our DFT code", "energy_above_hull_meV_per_atom": 0, "magnetic_order": "antiferromagnetic"}, "notes_on_the_results": {"notes": ["Within 1.5 eV of the Fermi level the density of states, per eV and atom and averaged over about 0.1 eV, is highest (7.02) at −0.80 eV. It stays above half of that from −0.93 to −0.68 eV. Within 1.5 eV of the Fermi level it is lowest (0.28) at +1.30 eV.", "The remaining notes are on the crystal's structure and ground state.", "DFT often gives a metal weak moments that the real one lacks, so this one's may not be real.", "Spin–orbit coupling takes the ground state's density of states at the Fermi level from 1.16 to 1.77 per eV per atom. So large a change may come from a sharp peak, and is then unreliable.", "Spin–orbit coupling takes the ground state's largest spin moment from 0.36 to 0.24 μB."]}, "run_times": {"this_property": ["Our DFT code, r²SCAN single point with density of states (10 atoms, 9×9×9 k-mesh, 17×17×17 k-mesh for the density of states, spin-polarised): 6.2 min on 16 vCPUs (AMD EPYC)."]}}